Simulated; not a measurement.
{"formula": "C8H12N6O6", "space_group": "P2_1/c", "property": "orbital make-up of the electronic states", "method": {"name": "r²SCAN+rVV10, with Löwdin's projections of the states", "program": "our DFT code", "known_error": "In our tests on 61 crystals, our DFT code and VASP agreed within 0.05 eV on a centre and 1 point on a share nine times in ten, but another choice of orbitals often changes a share by 10 to 60% of itself, and typically moves a centre by 0.1 eV, or by 0.3 for an early metal's d and 0.7 for a metal's p."}, "notes": ["Our DFT code projects the states on free atoms' orbitals, made orthogonal by Löwdin's method, and our own script averages over energy, so counts and shares are approximate.", "A shell's centre is the mean energy of the middle 80% of its filled states, over all its element's atoms, and its marks are the means around their 10% and 90% points. Its count includes its share of the bonds, so a formally empty shell has one too.", "Energies are from the valence-band top, and states are counted down to −12 eV. A shell may have gaps between its marks, so its centre is a mean and needn't be a level. Weight in a distant band can pull a mark far out, and the centre too.", "The shares of the highest filled and the lowest empty state are means over any states that are degenerate with them. Those within 0.3 eV can differ, since a flatter band nearby can outweigh that state.", "The rest of the states lies in shells that aren't named, such as most elements' outer s, or in no orbital, as between the atoms."], "caution": "Some of these results are doubtful; see the notes after them.", "values": {"filled_shells": {"C 2p": {"electrons_per_atom": 2.0, "centre_eV": -6.59, "lower_mark_eV": -9.7, "upper_mark_eV": -2.3}, "H 1s": {"electrons_per_atom": 0.5, "centre_eV": -8.36, "lower_mark_eV": -11.0, "upper_mark_eV": -6.3}, "O 2p": {"electrons_per_atom": 4.6, "centre_eV": -4.1, "lower_mark_eV": -7.8, "upper_mark_eV": -1.1}, "N 2p": {"electrons_per_atom": 4.2, "centre_eV": -5.73, "lower_mark_eV": -10.2, "upper_mark_eV": -1.3}}, "shares_within_0.3_eV_of_the_valence_band_top_percent": {"O 2p": 63, "C 2p": 33, "N 2p": 1, "the rest": 3}, "shares_within_0.3_eV_of_the_conduction_band_bottom_percent": {"O 2p": 49, "C 2p": 47, "the rest": 3}, "shares_of_the_highest_filled_state_percent": {"O 2p": 61, "C 2p": 35, "N 2p": 1, "the rest": 3}, "shares_of_the_lowest_empty_state_percent": {"O 2p": 51, "C 2p": 44, "the rest": 4}}, "structure": {"cell": {"a": 3.478, "b": 9.424, "c": 17.15, "beta": 87.48}, "sites": [["C", "4e", 0.0122, 0.0808, 0.0738], ["C", "4e", 0.1473, 0.6473, 0.4958], ["C", "4e", 0.1497, 0.5675, 0.57], ["C", "4e", 0.2981, 0.0312, 0.3293], ["H", "4e", 0.1356, 0.5844, 0.7368], ["H", "4e", 0.0983, 0.6721, 0.8276], ["H", "4e", 0.3179, 0.1466, 0.2295], ["H", "4e", 0.3189, 0.5615, 0.9352], ["H", "4e", 0.4851, 0.1149, 0.4308], ["H", "4e", 0.4967, 0.2311, 0.3126], ["O", "4e", 0.0322, 0.1485, 0.1353], ["O", "4e", 0.2791, 0.7307, 0.9924], ["O", "4e", 0.2703, 0.6247, 0.6292], ["N", "4e", 0.1489, 0.5824, 0.7958], ["N", "4e", 0.3801, 0.146, 0.2866], ["N", "4e", 0.359, 0.0305, 0.4052]], "relaxed_in": "r²SCAN+rVV10", "starting_structure": "a measured one from the Crystallography Open Database"}, "ground_state": {"method": "r²SCAN+rVV10", "program": "our DFT code", "energy_above_hull_meV_per_atom": 143, "magnetic_order": "none"}, "notes_on_the_results": {"notes": ["What a shell has below the lowest energy that is counted, as in the 2s bands of N, O and F, is left out, so its count can be short. That limit may run through a band here, so the marks and centres of H 1s and N 2p may depend on it.", "The remaining notes are on the crystal's structure and ground state.", "Its volume ends 6% smaller than in the measured structure from which it began. The calculation leaves out thermal and zero-point expansion.", "In our tests on crystals of molecules, so narrow a gap in r²SCAN+rVV10 was typically 25 to 40% narrower than HSE06's, which may itself be too narrow."]}, "run_times": {"this_property": ["Our DFT code, r²SCAN+rVV10 single point with density of states (64 atoms, 63 k-points, 384-point k-mesh for the density of states): 83 s on 16 vCPUs (AMD EPYC)."]}}